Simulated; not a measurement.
{"formula": "MgCdSeS", "space_group": "P3m1", "property": "Pockels effect", "method": {"name": "r²SCAN perturbation theory for χ⁽²⁾, the Raman tensors and the Born charges, and r²SCAN+rVV10 finite displacements for the vibrations at Γ, in a clamped cell at 0 K and at low optical frequency", "program": "The DFT code, with our own scripts for combining those by Veithen, Gonze and Ghosez's formula", "known_error": "In our tests on ten bulk crystals with gaps over 1.5 eV in r²SCAN, a main entry was typically 16% from the measured one and 0.6 to 1.3 times it, but three or four times off against films of AlN and GaN, and other entries were rougher."}, "notes": ["r is in Voigt's notation, with x along a and z along c. Symmetry gives the entries that aren't listed, and all change sign in the inverted crystal.", "Each largest value is over all polarisations of the light and directions of the field. The field's sense, which isn't given, is the one that makes r positive, and its parts' signs follow that.", "A field E changes the refractive index n by −n³rE/2.", "The remaining notes are on the crystal's structure and ground state.", "The gap in r²SCAN+rVV10 is typically 20 to 30% too narrow, by our tests."], "structure": {"cell": {"a": 4.158, "c": 6.79}, "sites": [["Mg", "1a", 0, 0, 0], ["Cd", "1b", "1/3", "2/3", 0.4708], ["Se", "1a", 0, 0, 0.6208], ["S", "1b", "1/3", "2/3", 0.0972]], "relaxed_in": "r²SCAN+rVV10", "starting_structure": "a calculated one from the Open Quantum Materials Database"}, "values": {"largest_r_pm_per_V": 1.77, "largest_n3r_pm_per_V": 19.3, "largest_n3r_over_the_permittivity_along_the_field_pm_per_V": 2.51, "of_the_largest_r": {"light_polarised": "at θ = 79° from z and φ = 30° from x", "field": "at θ = 74° from z and φ = 30° from x", "electrons_part_pm_per_V": 1.01, "ions_part_pm_per_V": 0.77, "clamped_permittivity_along_the_field": 7.67, "vibrations_that_give_most": [{"frequency_cm-1": 179, "part_pm_per_V": 0.29, "kinetic_energy": "62% on Se and 38% on Cd"}, {"frequency_cm-1": 315, "part_pm_per_V": 0.19, "kinetic_energy": "56% on Mg and 44% on S"}, {"frequency_cm-1": 56, "part_pm_per_V": 0.18, "kinetic_energy": "42% on S, 34% on Mg and 17% on Cd"}]}, "r_pm_per_V": {"r22": 1.6, "r33": 1.12, "r13": -0.56, "r51": -0.43}, "electrons_parts_pm_per_V": {"r22": 0.97, "r33": 1.62, "r13": -0.2, "r51": -0.21}, "ions_parts_pm_per_V": {"r22": 0.63, "r33": -0.5, "r13": -0.36, "r51": -0.23}, "refractive_indices_for_light_polarised": {"across c": 2.216, "along c": 2.203}}, "ground_state": {"method": "r²SCAN+rVV10", "program": "dft", "energy_above_hull_meV_per_atom": 64, "magnetic_order": "none"}, "notes_on_the_results": {"notes": ["The electrons' response keeps r²SCAN's own gap, which is about 2.0 eV on its k-mesh, though a mesh can miss the band edges. The cell is clamped, as above its acoustic resonances, so the part that a piezoelectric strain adds is left out.", "The product n³r is largest for about the same light and field as r.", "The ratio of n³r to the clamped permittivity along the field is largest for about the same light and field as r."]}, "run_times": {"this_property": ["r²SCAN DFPT Raman tensors and χ⁽²⁾ with their ground state (4 atoms, 144 k-points, 486-point k-mesh for the density and further k-points of its own for the field's response): 83 s on 16 vCPUs (AMD EPYC).", "r²SCAN+rVV10 finite-difference Γ-point phonons with their ground state (4 atoms, 196 k-points): 20 s on 16 vCPUs (AMD EPYC).", "r²SCAN DFPT permittivity and Born charges with their ground state (4 atoms, 196 k-points, further k-points of its own for the field's response): 44 s on 4 vCPUs (Intel Xeon 6975P-C).", "Together these used 30 vCPU-minutes."]}}